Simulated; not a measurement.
{"step": "AlH(N(CH3)3)* → Al(N(CH3)3)* + H*", "face": "Mo(110)", "about": "Part of a network of reactions for the thermal atomic layer deposition of Mo on itself. The slab was cut from the crystal at rev-vdW-DF2's lattice (a = 3.149 Å), and is 6.7 Å thick, with its lowest 50% of atoms held. In rev-vdW-DF2's tests of this slab with Cl, CO and an adatom, a finer k-mesh than the energies' moved an energy of adsorption by up to 0.03 eV (1.5%), a wider cell (where the site was the same) by 0.02 eV (0.8%), and more held layers by 0.02 eV (0.9%), where the percentages are of those energies' mean size. ", "method": "Plane-wave PAW DFT in our DFT code. rev-vdW-DF2 made the structures and vibrations, from starts that learned potentials proposed, and r²SCAN+rVV10, optB88-vdW and RPBE are single points on those structures. optB88-vdW is close kin to rev-vdW-DF2, so their agreement shows little, and RPBE has no dispersion, so it binds large fragments too weakly. A star marks what is adsorbed. Each fragment is alone in its cell on a clean face, where a film that grows is crowded and rough. Energies are electronic, with no zero-point energy unless they say so. The slab is Mo64, with its lowest 32 atoms held, in a cell of 1.12 nm² by 25 Å, with a dipole correction. Its k-mesh is 2×2 shifted for structures and 3×3 for energies, which are extrapolated from a Gaussian smearing of 0.2 eV. Each energy had a search for lower electronic states. rev-vdW-DF2's also tested for a magnet, and the other methods have spin only where it found one. Wavenumbers are with the slab held still, so by the reduced mass the stretch of a bond to one of its atoms is too low, by up to about half where that atom is much the lighter. Reactants and products are each at their lowest found, and apart, from runs that aren't among those timed here. Atoms count as bonded within 1.22 times the sum of their covalent radii plus 0.1 Å, and hollows of different stacking aren't told apart.", "search": "The learned potential PET-MAD began 18 scans and 40 guesses with the bonds half made, and refined the lowest, which it also tried at 24 other places. Another learned potential climbed from 32 copies of the lowest tops. DFT tried 2 of the lowest paths, and a lower one may exist. Moves between sites and conformers are taken to be faster than the step. One calculator jumped between all these structures, which is the likely cause of any warning on its trajectory's energy.", "known_errors": ["Against 15 barriers of small molecules on Ru, Rh, Ir and NiAl, derived from measurements (three are those of functionals that match molecular beams, one of them RPBE), the mean absolute error was 0.41 eV (46% of the mean size) in rev-vdW-DF2, 0.50 (55%) in r²SCAN+rVV10, 0.35 (39%) in optB88-vdW and 0.16 (18%) in RPBE. On average rev-vdW-DF2 put the 7 from the gas 0.56 eV (77%) too low, the 5 splittings on the surface 0.29 eV (31%) too low and the 3 recombinations 0.28 eV (22%) too high. In rev-vdW-DF2, 29 differences between them of over 0.2 eV (0.87 on average) were 58% off, and 86% had the right sign. So rev-vdW-DF2 missed our pass mark (0.2 eV and 25%, with differences under 50% off and 85% right in sign). RPBE met it. Trends between faces are barely tested. No measured case had a halogen, a precursor or a large ligand, or was on Mo or a silicide.", "In all 26 whole reactions that were checked against tabulated enthalpies (of metal halides, carbonyls and RuO₄), all four methods put the way from the gaseous precursor to the film too far uphill, by a mean 1.6 to 1.9 eV a molecule (47% to 57% of the mean size). Their spread doesn't show this error, and how it's shared among the steps is unknown.", "A random 162 steps were searched again on PET-MAD alone, about three times as hard and from another seed. In rev-vdW-DF2 its top was over 0.1 eV lower (about 14% of a typical barrier) in 24, and that much higher in 11. Only 10 of the lower ones were converged saddles that lead to the products, and those were at most 0.5 eV lower.", "As a test of the program alone, VASP made r²SCAN+rVV10 single points on the same structures for 1099 steps of smaller fragments without spin. Its barriers differed from our DFT code's by a mean 0.004 eV (0.6% of their mean size), and by at most 0.03."], "outcome": "The top is a saddle that was converged on DFT's forces, with a negative curvature along its mode. DFT relaxations from its two sides gave the structures before and after it. Those could stop at 0.05 eV/Å, so either may be a shelf and no true minimum.", "top_above_the_reactants_eV": {"rev-vdW-DF2": 0.04, "r²SCAN+rVV10": 0.03, "optB88-vdW": 0.05, "RPBE": 0.05, "range": "0.02 eV, of values near zero (0.02 eV without RPBE)"}, "reaction_energy_eV": {"rev-vdW-DF2": -0.2, "r²SCAN+rVV10": -0.23, "optB88-vdW": -0.18, "RPBE": -0.21, "range": "0.05 eV, 24% of their mean size (0.05 eV without RPBE)", "signs": "agree"}, "rates": {"about": "By transition-state theory, at kT/h over the highest in free energy of the top and the two sides, with no tunnelling, diffusion or count of equivalent paths. Where two fragments meet, a constant is per site, and is to be multiplied by both coverages. The adsorbate's atoms vibrate harmonically on a rigid slab, with imaginary modes and those under 50 cm⁻¹ raised to that, which understates the entropy of what is loosely bound.", "°C": [200, 300, 400], "forward": {"rev-vdW-DF2_zero_point_change_to_the_top_eV": -0.05, "rev-vdW-DF2_prefactor_over_the_top_at_300_°C_per_s": "7.0e+12", "log10_rate_constant_per_s": {"rev-vdW-DF2": [12.9, 12.9, 12.9], "r²SCAN+rVV10": [13.0, 13.0, 13.0], "optB88-vdW": [12.7, 12.8, 12.8], "RPBE": [12.7, 12.8, 12.8], "range": [0.3, 0.2, 0.2], "range_without_RPBE": [0.3, 0.2, 0.2]}}, "backward": {"rev-vdW-DF2_zero_point_change_to_the_top_eV": -0.04, "rev-vdW-DF2_prefactor_over_the_top_at_300_°C_per_s": "9.3e+12", "log10_rate_constant_per_s": {"rev-vdW-DF2": [10.8, 11.2, 11.5], "r²SCAN+rVV10": [10.5, 11.0, 11.3], "optB88-vdW": [10.9, 11.3, 11.6], "RPBE": [10.4, 10.9, 11.3], "range": [0.5, 0.4, 0.3], "range_without_RPBE": [0.4, 0.3, 0.3]}}}, "in_rev-vdW-DF2": {"apart": {"AlH(N(CH3)3)*": "Al to 4 Mo; H to 1 Mo", "Al(N(CH3)3)*": "Al to 4 Mo", "H*": "H to 3 Mo"}, "along_the_path": {"before": {"eV_against_the_top_on_the_structures_mesh": -0.03, "parting_Al1–H15_Å": 1.79, "bonded": "Al to 4 Mo; H to 1 Mo"}, "top": {"eV_against_the_top_on_the_structures_mesh": 0.0, "parting_Al1–H15_Å": 1.93, "bonded": "Al to 4 Mo; H to 1 Mo"}, "after": {"eV_against_the_top_on_the_structures_mesh": -0.09, "parting_Al1–H15_Å": 2.57, "bonded": "Al to 4 Mo; H to 3 Mo"}}, "at_the_top": {"bonds_to_the_slab_Å": {"Al1–Mo(s)": [2.53, 2.55, 2.83, 3.03], "H15–Mo(s)": [1.85]}, "own_bonds_Å": {"Al1–N6": 2.03, "C2–N6": 1.49, "N6–C7": 1.49, "N6–C11": 1.49, "Al1–H15": 1.93}, "bader_charge_e": 0.48, "bader_charges_e": {"Al1": 1.1, "C2": 0.28, "N6": -1.16, "C7": 0.28, "C11": 0.27}, "work_function_eV": {"clean": 4.84, "with_it": 3.02}, "d_band_centre_of_the_bonded_atoms_when_clean_eV": -0.21, "largest_move_of_a_slab_atom_Å": 0.08, "wavenumbers_cm-1": "229i 37 41 50 110 139 159 223 234 266 282 285 390 406 410 521 579 794 976 980 1036 1081 1083 1218 1226 1227 1392 1394 1423 1430 1431 1433 1451 1452 1461 1465 2923 2926 2931 3008 3012 3014 3037 3038 3043", "structure_Å": "Al1 0.00 0.00 1.93; C2 -0.98 -0.76 4.54; H3 -1.23 -1.72 4.08; H4 -1.80 -0.05 4.35; H5 -0.85 -0.89 5.62; N6 0.27 -0.24 3.93; C7 0.61 1.09 4.51; H8 -0.21 1.79 4.32; H9 1.52 1.47 4.03; H10 0.78 0.99 5.60; C11 1.39 -1.19 4.16; H12 2.29 -0.82 3.66; H13 1.57 -1.30 5.24; H14 1.13 -2.17 3.72; H15 -0.10 -1.90 1.62; Mo(s) -0.87 -1.41 0.01; Mo(s) -1.75 1.23 0.08; Mo(s) 1.95 -1.33 0.03; Mo(s) 1.04 1.27 -0.01"}}, "run_times": ["a search for a fragment's poses with the learned potential PET-MAD (79 atoms): 534 s on 16 vCPUs (Intel Xeon).", "a search for a step's saddles with the learned potential PET-MAD (79 atoms): 702 s on 16 vCPUs (Intel Xeon).", "rev-vdW-DF2 search for a saddle and its ends in our DFT code, with the learned potential PET-MAD choosing the steps, 2 runs (79 atoms): 421 to 696 s each on 16 vCPUs (AMD EPYC, Intel Xeon).", "rev-vdW-DF2 relaxation of a slab in our DFT code (64 atoms): 29 s on 16 vCPUs (AMD EPYC).", "rev-vdW-DF2 single point on a slab in our DFT code, with a search for lower electronic states, 3 runs (64 to 79 atoms): 20 to 367 s each on 16 vCPUs (AMD EPYC).", "r²SCAN+rVV10 single point on a slab in our DFT code, with a search for lower electronic states, 2 runs (64 to 79 atoms): 152 to 166 s each on 16 vCPUs (AMD EPYC).", "optB88-vdW single point on a slab in our DFT code, with a search for lower electronic states, 2 runs (64 to 79 atoms): 41 to 67 s each on 16 vCPUs (AMD EPYC).", "RPBE single point on a slab in our DFT code, with a search for lower electronic states, 2 runs (64 to 79 atoms): 45 to 62 s each on 16 vCPUs (AMD EPYC, Intel Xeon).", "searches for saddles and their ends with a learned potential, and not DFT (79 atoms): 23 s on one shared H100.", "rev-vdW-DF2 force constants of an adsorbate by finite differences in our DFT code, 3 runs (79 atoms): 438 to 1,073 s each on 16 vCPUs (AMD EPYC, Intel Xeon)."]}